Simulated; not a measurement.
{"formula": "CuCo2FeCr8S16", "space_group": "R3m", "property": "refractive index and optical absorption", "method": {"name": "r²SCAN by independent particles, moved to HSE06's gap, without excitons, local fields, phonons or spin–orbit coupling", "program": "dft", "known_error": "We have no test on magnets, and in our tests on 54 other crystals with direct gaps over 1.2 eV, it missed the refractive index measured below the gap by 3% on average."}, "notes": ["HSE06 can open a false gap in a magnetic chalcogenide, pnictide or intermetallic compound of V, Cr, Fe, Co or Ni that is really a metal, or make a real gap far too wide: in one of our tests three times the measured one.", "The onsets share the error of HSE06's gap. In our tests on 44 magnetic insulators of 3d metals, HSE06 missed the measured gap, mostly an edge of absorption, by 0.7 eV on average, and was usually too wide.", "Coordinates of k are in the reciprocal axes of the conventional cell.", "The remaining notes are on the crystal's structure and ground state.", "r²SCAN's large moments can open a gap in a chalcogenide or pnictide of Fe, Co or Ni that is really a metal, as FeSe is, though a real gap may also be over twice as wide.", "r²SCAN can choose the wrong magnetic order, or give one to a crystal that really has none."], "caution": "Some of these results are doubtful; see the notes after them.", "structure": {"cell": {"a": 7.004, "c": 34.322}, "sites": [["Cu", "3a", 0, 0, -0.0001], ["Co", "3a", 0, 0, 0.1248], ["Co", "3a", 0, 0, 0.5], ["Fe", "3a", 0, 0, 0.6251], ["Cr", "3a", 0, 0, 0.3142], ["Cr", "3a", 0, 0, 0.812], ["Cr", "9b", 0.165, 0.835, 0.3957], ["Cr", "9b", 0.1655, 0.8345, 0.8955], ["S", "3a", 0, 0, 0.1913], ["S", "3a", 0, 0, 0.4336], ["S", "3a", 0, 0, 0.6913], ["S", "3a", 0, 0, 0.9333], ["S", "9b", 0.1564, 0.8436, 0.2696], ["S", "9b", 0.1562, 0.8438, 0.7695], ["S", "9b", 0.1776, 0.8224, 0.5221], ["S", "9b", 0.1772, 0.8228, 0.0224]], "relaxed_in": "r²SCAN", "starting_structure": "a calculated one from the Alexandria database"}, "values": {"refractive_index_at_long_wavelengths": 3.31, "electronic_permittivity": 11.0, "refractive_index_at_589_nm": 3.2, "refractive_index_at_589_nm_by_polarisation": {"across c": 3.05, "along c": 3.47}, "birefringence_at_long_wavelengths": 0.035, "birefringence_at_589_nm": 0.415, "abbe_number": null, "onset_of_direct_absorption_at_1_per_μm_eV": 1.37, "onset_above_band_gap_eV": 0.3, "onset_of_direct_absorption_at_10_per_μm_eV": 1.43, "direct_absorption_at_589_nm_per_μm": 36, "efficiency_of_an_ideal_solar_cell_0.5_μm_thick_by_direct_absorption_percent": 24.3}, "ground_state": {"method": "r²SCAN", "program": "dft", "energy_above_hull_meV_per_atom": 4, "magnetic_order": "ferrimagnetic"}, "notes_on_the_results": {"notes": ["Every transition is moved up by 0.86 eV, which makes the least direct gap 1.36 eV, as in HSE06. The band gap in HSE06 is 1.07 eV, and without a phonon or the flip of a spin nothing is absorbed between the two.", "The transition across r²SCAN's least direct gap, at a point near k = (0.22, 0.22, 0), is weak: its Kane energy 2|p|²/m is 0.02 eV, as a mean over polarisations (0.00 across c and 0.04 along c). The first transition at that point whose mean Kane energy is 1 eV or more lies 2.43 eV higher. But absorption is strong just above that gap, so the transition across the least direct gap doesn't describe the edge.", "The polarisations' onsets lie close together: their spread, from where one reaches 1 per μm to where all do, is 0.01 eV.", "Up to 8 eV, the mean ε₂, smoothed by 0.1 eV, has peaks of 11 at 2.0 eV and 10 at 4.6 eV.", "Light of 589 nm lies above the direct gap, so the index there is the real part of a complex one, which we haven't tested and which can change fast with the wavelength. The mean index doesn't rise from 656 nm to 486, where it is 3.73 and 2.81, so it has no Abbe number.", "Sunlight (AM1.5G) offers 44.7 mA/cm² above the band gap of 1.07 eV, of which a film 500 nm thick on a mirror, with no reflection at its front, absorbs 34.0 by direct transitions. With only the radiative loss of a perfect absorber with that gap, a film's efficiency would be 24.3%. That is as uncertain as the absorption near the edge.", "The shift exceeds the gap that it corrects, so the strength of the absorption near the edge is uncertain. Where that absorption is strong, the index is uncertain too, even at long wavelengths. In a magnet one shift for all transitions is crude, and those within an ion's own shell, which colour many such crystals, are missing."]}, "run_times": {"this_property": ["HSE06 single point with band energies (28 atoms, 25 k-points, bands at 7 k-points, spin-polarised): 2.1 min on 32 vCPUs (AMD EPYC).", "r²SCAN single point with independent-particle optics (28 atoms, 98 k-points, 297 bands, k·p interpolation between the k-points, spin-polarised): 2.9 min on 16 vCPUs (Intel Xeon).", "r²SCAN single point with independent-particle optics (28 atoms, 98 k-points, 1 k-point for the optics, 93 empty bands, spin-polarised): 2.0 min on 16 vCPUs (AMD EPYC).", "Together these used 2.4 vCPU-hours."]}}